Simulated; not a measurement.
{"formula": "NaTc2O2Cl6", "space_group": "Immm", "property": "relaxed structure and formation energy", "method": {"name": "r²SCAN+rVV10", "program": "dft", "known_error": "On layered crystals in our tests, it missed measured formation enthalpies by 0.08 eV per atom and volumes by 1.9% on average. Its competing phases and elements may have used any of our builds. Put on one zero, their energies agreed within 0.13 meV per atom in nine of ten, but about one magnetic run in fifty ended in another state."}, "notes": ["A learned potential took the relaxation's first steps, and DFT finished it. No distortion of lower symmetry was looked for, except any that an order of spins or orbitals brings, so the crystal may be unstable against one.", "The hull is built from a list of measured and predicted phases of these elements, in the same method. Most of those were relaxed by a learned potential and then loosely by DFT, which in a few left the potential's cell as it was.", "In our tests the cohesive energies of 22 transition metals missed by 0.4 eV per atom on average, and a compound carries its elements' errors in proportion.", "The density takes Tc's mass number as 98.", "The states at the Fermi level are averaged over about 0.1 eV.", "A label such as Cl1 counts that element's sites, in the structure's order.", "The formation energy is relative to bcc Na, hcp Tc, O₂ molecules and Cl₂ molecules.", "Our list of phases has no other structure of this formula, so none was compared.", "Technetium has no stable isotope, so this crystal is radioactive.", "This is the lowest state found from 11 collinear starts. The list's distances and energies, per Tc, are from rougher runs with fewer k-points, on the structure relaxed from parallel spins."], "structure": {"cell": {"a": 3.681, "b": 9.754, "c": 11.955}, "sites": [["Na", "2a", 0, 0, 0], ["Tc", "4h", 0, 0.1446, 0.5], ["O", "4g", 0, 0.3564, 0], ["Cl", "4i", 0, 0, 0.3406], ["Cl", "8l", 0, 0.3264, 0.3681]], "relaxed_in": "r²SCAN+rVV10", "before_relaxation": {"source": "a guess, made by putting other elements into another crystal's structure, and relaxing or resizing it with learned potentials", "space_group": "Immm", "cell": {"a": 3.695, "b": 9.778, "c": 12.792}, "sites": [["Na", "2a", 0, 0, 0], ["Tc", "4h", 0, 0.1427, 0.5], ["O", "4g", 0, 0.3571, 0], ["Cl", "4i", 0, 0, 0.349], ["Cl", "8l", 0, 0.3249, 0.3765]]}}, "values": {"formation_energy_eV_per_atom": -1.35, "energy_above_hull_meV_per_atom": 44, "cohesive_energy_eV_per_atom": 3.9, "band_gap_eV": 0.0, "states_at_fermi_level_per_eV_per_atom": 0.23, "unenhanced_sommerfeld_coefficient_mJ_per_K2_per_mol_of_atoms": 0.55, "density_g_per_cm3": 3.59, "volume_Å3_per_atom": 19.51, "magnetic_order": "none", "list_of_orders": [{"order": "no moments", "energy_meV_per_magnetic_atom": 0}, {"order": "spins opposed in all of the Tc–Tc pairs at 2.82 Å (0.4 μB on Tc)", "energy_meV_per_magnetic_atom": 34}], "dimensions_of_bonding": 2, "is_polar": false, "nearest_neighbours_Å": {"Tc–O": 1.84, "Tc–Cl": 2.37, "Na–Cl": 2.96}, "neighbours": {"Na": "8 Cl at 2.96 Å [NaCl₈ cube]", "Tc": "2 O at 1.84 Å (179° apart), 4 Cl at 2.37 Å and 1 Tc at 2.82 Å [TcO₂Cl₄ octahedron, angles 83 to 107°]", "O": "2 Tc at 1.84 Å (179° apart)", "Cl1": "2 Tc at 2.37 Å (73° apart)", "Cl2": "1 Tc at 2.37 Å and 2 Na at 2.96 Å"}, "shortest_distances_of_other_pairs_Å": {"Na–Na": 3.68, "Na–Tc": 3.93}, "lowest_mixture_of_other_formulas": [{"formula": "TcOCl3", "space_group": "C2/m", "share_of_atoms": 0.455, "formation_energy_eV_per_atom": -1.132, "structure_is_from": "our own calculations"}, {"formula": "Na2TcCl6", "space_group": "P2_1/c", "share_of_atoms": 0.409, "formation_energy_eV_per_atom": -1.577, "structure_is_from": "Alexandria"}, {"formula": "TcO2", "space_group": "Pbcn", "share_of_atoms": 0.136, "formation_energy_eV_per_atom": -1.719, "structure_is_by_analogy": true}], "energy_above_that_mixture_meV_per_atom": 44}, "notes_on_the_results": {"notes": ["Through its 8 Cl, Na shares faces with 2 Na, and edges with 4 Tc. Through its 2 O and 4 Cl, Tc shares edges with 2 Na and 1 Tc, and corners with 2 Tc (Tc–O–Tc 179°).", "The strongest bonds, judged by their lengths, form layers, and the shortest contact between those is Cl–Cl at 3.53 Å."]}, "run_times": {"relaxation_and_ground_state": ["The learned potential PET-MAD, first guess at the structure, which DFT may not use (11 atoms): 16 s on 4 vCPUs (AMD EPYC).", "r²SCAN+rVV10 single point, 7 runs (11 atoms): from 10 s (81 k-points, light settings) to 28 s (81 k-points, spin-polarised, light settings) on 4 vCPUs (Intel Xeon), summing to 2.1 min.", "r²SCAN+rVV10 single point, 8 runs (22 atoms, 48 k-points, spin-polarised, light settings): 12 to 34 s each on 16 vCPUs (Intel Xeon), summing to 2.4 min.", "r²SCAN+rVV10 relaxation, 6 runs (11 atoms): from 9 s (160 k-points, 7 steps) to 56 s (192 k-points, spin-polarised, 7 steps) on 16 vCPUs, summing to 3.0 min.", "r²SCAN+rVV10 single point with band energies (11 atoms, 216 k-points, bands at 204 k-points): 10 s on 16 vCPUs (Intel Xeon).", "Together these used 98 vCPU-minutes."]}}